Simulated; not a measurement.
{"formula": "NdP5O14", "space_group": "Pmna", "property": "Bader charges", "method": {"name": "r²SCAN, with Bader's analysis of the density", "program": "our DFT code", "known_error": "In our tests on ten compounds of lanthanides with 4f in the core, our DFT code's charge on the lanthanide was 0.03 to 0.08 e higher than VASP's, and no other element's differed by more."}, "notes": ["Sites are numbered by element in the order of the structure's list, and are given only where an element's atoms differ by 0.05 e or more.", "A Bader charge is not an oxidation state: in a salt it's usually smaller, and in an alloy it also counts how the atoms share the space.", "Our own script averages the atoms' charges, and gives any maximum of the density on a bond between two like atoms of a non-metal or metalloid to those atoms.", "The remaining notes are on the crystal's structure and ground state.", "A measured crystal that otherwise matches it is reported with a distortion to a lower symmetry, which the calculated one lacks.", "Nd is calculated as trivalent, with its 4f electrons held in the core, so their moment and levels are left out. Its PAW file is pslibrary's, regenerated with an added f projector that was set by agreement with VASP.", "The gap in r²SCAN is usually too narrow, but the 4f levels that are left out, above all Pr's and Tb's, can really lie inside a wide gap, and make the real one narrower still."], "structure": {"cell": {"a": 13.096, "b": 8.821, "c": 9.053}, "sites": [["Nd", "4h", 0, 0.223, 0.1903], ["P", "4e", 0.2042, 0, 0], ["P", "4f", 0.1743, 0.5, 0], ["P", "4h", 0, 0.1856, 0.754], ["P", "8i", 0.1642, 0.2638, 0.5504], ["O", "4h", 0, 0.0327, 0.6866], ["O", "4h", 0, 0.2097, 0.9152], ["O", "8i", 0.0938, 0.2854, 0.6886], ["O", "8i", 0.1129, 0.2736, 0.4069], ["O", "8i", 0.1197, 0.4187, 0.1184], ["O", "8i", 0.1507, 0.0872, 0.1155], ["O", "8i", 0.2172, 0.1091, 0.5865], ["O", "8i", 0.2462, 0.3876, 0.5828]], "relaxed_in": "r²SCAN", "starting_structure": "a measured one from the Crystallography Open Database"}, "values": {"mean_charges_e": {"Nd": 2.46, "P": 3.88, "O": -1.56}, "charges_of_unlike_sites_e": {"O1": -1.54, "O2": -1.55, "O3": -1.59, "O4": -1.53, "O5": -1.53, "O6": -1.54, "O7": -1.6, "O8": -1.6}, "mean_basin_volumes_Å3": {"Nd": 16.1, "P": 2.9, "O": 16.2}}, "ground_state": {"method": "r²SCAN", "program": "our DFT code", "energy_above_hull_meV_per_atom": 0, "magnetic_order_without_4f_moments": "none"}, "run_times": {"this_property": ["Our DFT code, r²SCAN single point with Bader charges (80 atoms, 36 k-points): 2.0 min on 16 vCPUs (Intel Xeon)."]}}